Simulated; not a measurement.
{"formula": "Cs2(N3)I", "space_group": "P4/mbm", "property": "effective masses", "method": {"name": "r²SCAN+rVV10 without spin–orbit coupling or phonons, as the bare bands' conductivity masses, averaged over each edge's carriers at 300 K", "program": "The DFT code and BoltzTraP2 26.3.1", "known_error": "We have no test on bands as narrow as its holes', whose masses depend strongly on the functional, and whose real carriers often hop as small polarons, while in our tests the electrons' masses of 12 semiconductors were 8% off HSE06's."}, "notes": ["A carrier's mass is the harmonic mean over directions.", "The distance to the next band is the least at one k-point, among the states within 0.1 eV of the edge.", "Spin–orbit coupling on its heavy atoms can change the masses markedly.", "Coordinates of k are in the reciprocal axes of the conventional cell.", "The remaining notes are on the crystal's structure and ground state.", "r²SCAN makes azides too stable beside N₂. So an azide can seem stable though the real one would release energy by giving off N₂.", "The gap in r²SCAN+rVV10 is typically 20 to 30% too narrow, by our tests.", "With spin–orbit coupling a gap in r²SCAN+rVV10 is usually too narrow, so it needn't be nearer the real one than the gap without."], "caution": "Some of these results are doubtful; see the notes after them.", "values": {"electron_mass_mₑ": 0.64, "electron_masses_by_direction_mₑ": {"in the ab plane": 0.52, "along c": 1.2}, "electron_density_of_states_mass_mₑ": 0.67, "effective_density_of_conduction_states_at_300_K_per_cm3": 1.4e+19, "conduction_bottom_at": "Z", "distance_to_the_next_conduction_band_eV": 0.2, "hole_mass_mₑ": 4.8, "hole_masses_by_direction_mₑ": {"in the ab plane": 3.5, "along c": 19}, "hole_density_of_states_mass_mₑ": 8.8, "effective_density_of_valence_states_at_300_K_per_cm3": 6.6e+20, "valence_top_at": "near k = (0.13, 0.13, 0)", "distance_to_the_next_valence_band_eV": 0.0}, "structure": {"cell": {"a": 6.471, "c": 8.374}, "sites": [["Cs", "4e", 0, 0, 0.2606], ["N", "2c", 0, 0.5, 0.5], ["N", "4h", 0.1287, 0.6287, 0.5], ["I", "2d", 0, 0.5, 0]], "relaxed_in": "r²SCAN+rVV10", "starting_structure": "a calculated one from the Alexandria database"}, "ground_state": {"method": "r²SCAN+rVV10", "program": "dft", "energy_above_hull_meV_per_atom": 0, "magnetic_order": "none"}, "notes_on_the_results": {"notes": ["The valence band comes within 0.02 eV of its top at Z too.", "HSE06 puts the valence top at A, so the holes' masses may differ from these."]}, "run_times": {"this_property": ["r²SCAN+rVV10 single point with band energies, 2 runs (12 atoms, 36 k-points): 16 s (bands at 1 k-point) and 30 s (bands at 24 k-points) on 4 vCPUs (Intel Xeon).", "r²SCAN+rVV10 single point with band energies, 4 runs (12 atoms, 36 k-points): from 11 s (bands at 129 k-points) to 35 s (bands at 320 k-points) on 16 vCPUs (Intel Xeon), summing to 90 s.", "BoltzTraP2, band interpolation and Boltzmann transport (12 atoms, 9 bands, 380 irreducible k-points): 5 s on 4 vCPUs (AMD EPYC).", "Together these used 27 vCPU-minutes."]}}